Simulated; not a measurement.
{"formula": "Hg5O4Br2", "space_group": "Ibam", "property": "band gap", "method": {"name": "HSE06, without phonons or spin–orbit coupling, but for the values that name the coupling", "program": "dft", "known_error": "In our tests on 150 semiconductors to which it gave 1 to 4 eV, HSE06 missed the measured gap by 0.3 eV on average, and was up to about 1 eV too narrow in ionic ones."}, "notes": ["HSE06's band edges were sought on its k-mesh, at points where the ground state's bands lie at or near their edges, and where its own levels pointed to a narrower gap. So a place that symmetry doesn't fix is usually taken from those bands, and is only rough.", "The change that spin–orbit coupling makes to the gap is from HSE06 made self-consistent with it.", "Coordinates of k are in the reciprocal axes of the conventional cell."], "caution": "The crystal's structure or ground state is in some doubt; see the notes after the results.", "values": {"band_gap_eV": 1.12, "gap_type": "indirect", "valence_top_at": "near k = (0.5, 0, 0.33)", "conduction_bottom_at": "Γ", "least_direct_gap_eV": 1.16, "least_direct_gap_at": "Γ", "band_gap_with_spin_orbit_eV": 1.08, "least_direct_gap_with_spin_orbit_eV": 1.13}, "structure": {"cell": {"a": 6.247, "b": 12.058, "c": 11.678}, "sites": [["Hg", "4a", 0, 0, 0.25], ["Hg", "8g", 0, 0.3433, 0.25], ["Hg", "8j", 0.2148, 0.1421, 0], ["O", "16k", 0.2028, 0.1437, 0.178], ["Br", "8j", 0.2313, 0.3924, 0]], "relaxed_in": "r²SCAN", "starting_structure": "a measured one from the Crystallography Open Database"}, "ground_state": {"method": "r²SCAN", "program": "dft", "energy_above_hull_meV_per_atom": 0, "band_gap_eV": 0.4, "band_gap_with_spin_orbit_eV": 0.36, "magnetic_order": "none"}, "notes_on_the_results": {"notes": ["The coupling changes the ground state's gap by at most a third, and on average narrows its direct gaps by under a third of the least one, so the bands are taken not to be inverted by it.", "The remaining notes are on the crystal's structure and ground state.", "The ground state's band edges weren't searched for again with spin–orbit coupling, so its gap with that may be too wide."]}, "run_times": {"this_property": ["HSE06 single point with band energies, 3 runs (22 atoms): from 36 s (16 k-points, bands at 4 k-points) to 61 s (45 k-points, bands at 6 k-points) on 16 vCPUs (AMD EPYC), summing to 2.4 min.", "HSE06+SOC single point with band energies (22 atoms, 3×3×3 k-mesh, bands at 1 k-point): 3.1 min on 32 vCPUs (AMD EPYC).", "Together these used 2.3 vCPU-hours."]}}